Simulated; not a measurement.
{"formula": "VSi2", "space_group": "P6_422", "property": "relaxed structure and ground state", "method": {"name": "r²SCANh", "program": "dft", "in_general": "The crystal is relaxed with density functional theory in a plane-wave PAW code, using r²SCANh, a hybrid of r²SCAN with a tenth of exact exchange, with spin. DFT starts from a learned potential's guess (PET-MAD or PET-OMat) where that lies near the starting structure, and from the starting structure too where the guess goes far. A few collinear magnetic orders are tried wherever a moment survives, and the relaxation keeps the starting symmetry unless such an order lowers it. All this is at 0 K, for perfectly ordered crystals, without zero-point energy, spin–orbit coupling, a Hubbard U or long-range dispersion forces. Here r²SCAN relaxes each crystal first and searches its magnetic orders. r²SCANh then relaxes it again on a coarser k-mesh, and its energy is corrected to the usual mesh by the change that r²SCAN shows between the two. That leaves an error of about 2 meV per atom in an insulator, and up to 20 in a metal. Where both functionals give a crystal no moments and a gap of over 0.15 eV, and r²SCAN shows that the coarser mesh displaces its structure, that is corrected in the same way.", "caveats": ["In a magnetic alloy or element, r²SCANh has several states of the d orbitals, and one of lower symmetry may lie below this one. In our tests in HSE06 one did in four of eight such metals, by 0.04 to 0.21 eV per atom."]}, "notes": ["In a magnetic alloy or element, r²SCANh has several states of the d orbitals, and one of lower symmetry may lie below this one. In our tests in HSE06 one did in four of eight such metals, by 0.04 to 0.21 eV per atom.", "r²SCANh began from r²SCAN's result, and ran on a coarser k-mesh. Its energy is corrected to the usual mesh by the change that r²SCAN shows between the two, which in a metal leaves it uncertain by 5 to 20 meV per atom."], "structure": {"cell": {"a": 4.512, "c": 6.319}, "sites": [["V", "3c", 0.5, 0, 0], ["Si", "6i", 0.1633, 0.3266, 0]], "relaxed_in": "r²SCANh", "starting_structure": "a measured one from the Crystallography Open Database", "before_relaxation": {"space_group": "P6_422", "cell": {"a": 4.573, "c": 6.374}, "sites": [["V", "3c", 0.5, 0, 0], ["Si", "6i", 0.1626, 0.3252, 0]]}}, "values": {"volume_Å3_per_atom": 12.38, "density_g_per_cm3": 4.79, "band_gap_eV": 0.0, "magnetic_order": "ferromagnetic", "net_spin_moment_μB_per_formula_unit": 0.41, "largest_atomic_spin_moment_μB": 0.41}, "measured": ["Measured at an unlisted temperature: a = 4.573 Å and c = 6.374 Å (Materials Research Society Symposia Proceedings 646 N4.3.1, 2001; COD 1532198). The relaxed volume is 3.5% smaller. In the measured cell, the relaxed fractional coordinates put every atom within 0.01 Å of its measured place."], "notes_on_the_results": {"notes": ["Relaxed VSi₂: space group P6_422, 9 atoms in the primitive cell, 12.38 Å³ per atom, 4.79 g/cm³", "Neighbours: V has 10 Si (4 at 2.48, 4 at 2.59 and 2 at 2.63 Å) and 4 V at 3.09 Å. Si has 5 Si (2 at 2.46, 1 at 2.55 and 2 at 2.63 Å) and 5 V (2 at 2.48, 2 at 2.59 and 1 at 2.63 Å).", "Formation energy: −0.506 eV per atom, from bcc V (space group Im-3m) and Si (space group Fd-3m).", "Magnetism: ferromagnetic, with a net moment of 0.41 μB per formula unit (μ₀M = 0.130 T). The moments within atomic spheres, whose radii are about 0.4 of each atom's shortest bond and so grow with it, are V 0.41 μB. This order is the lowest that a search in r²SCAN found from seven collinear starts. In r²SCAN itself, the best order with opposed spins lies 1.1 meV per V above parallel spins.", "r²SCAN had relaxed the crystal to 12.49 Å³ per atom.", "Band gap (r²SCANh): none, so it is a metal."]}, "run_times": {"this_calculation": ["r²SCAN single point, 15 runs: from 4 s (9 atoms, 144 k-points) to 83 s (9 atoms, 968 k-points, spin-polarised) on 4 vCPUs, summing to 9.4 min.", "r²SCAN single point, 3 runs (18 atoms, 192 k-points, spin-polarised, light settings): 34 to 47 s each on 16 vCPUs, summing to 2.0 min.", "r²SCAN relaxation (9 atoms, 384 k-points, 4 steps): 19 s on 4 vCPUs (AMD EPYC).", "r²SCAN relaxation (9 atoms, 968 k-points, 4 steps): 19 s on 16 vCPUs (Intel Xeon).", "r²SCANh single point, 2 runs (9 atoms, 144 k-points): 37 s and 89 s (spin-polarised) on 16 vCPUs.", "r²SCANh relaxation, 2 runs (9 atoms, 144 k-points, 4 steps): 2.0 min and 4.5 min (spin-polarised) on 16 vCPUs (AMD EPYC).", "Together these used 3.6 vCPU-hours."]}}